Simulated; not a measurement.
{"formula": "MgCoF4", "space_group": "I-42m", "property": "effective masses", "method": {"name": "r²SCAN+U without spin–orbit coupling or phonons, as the bare bands' conductivity masses, averaged over each edge's carriers at 300 K", "program": "The DFT code and BoltzTraP2 26.3.1"}, "notes": ["A carrier's mass is the harmonic mean over directions.", "The distance to the next band is the least at one k-point, among the states within 0.1 eV of the edge.", "The moments are held in their order, which a real crystal may have lost at 300 K. Another order, even of nearly the same energy, can halve or double a heavy mass.", "Values are capped at 50 mₑ. A heavier mass is only rough, and the interpolation's noise can make it far too light.", "These masses can depend strongly on the U, and with the same U two codes differed by a quarter in one of our tests. Real carriers in such a crystal may hop as small polarons, which are left out.", "Coordinates of k are in the reciprocal axes of the conventional cell.", "The remaining notes are on the crystal's structure and ground state.", "In our tests on five chlorides and bromides, the gap in r²SCAN with a U was up to 1.5 eV too narrow. We have tested no fluoride, whose gap may be several eV too narrow.", "r²SCAN+U can choose the wrong magnetic order, or give one to a crystal that really has none."], "caution": "Some of these results are doubtful; see the notes after them.", "values": {"electron_mass_mₑ": 42, "electron_masses_by_direction_mₑ": {"in the ab plane": 29, "along c": "over 50"}, "electron_density_of_states_mass_mₑ": 36, "effective_density_of_conduction_states_at_300_K_per_cm3": 5.3e+21, "conduction_bottom_at": "near k = (0.23, 0.23, 1)", "distance_to_the_next_conduction_band_of_its_spin_eV": 0.44, "hole_mass_mₑ": 25, "hole_masses_by_direction_mₑ": {"in the ab plane": 17, "along c": "over 50"}, "hole_density_of_states_mass_mₑ": 20, "effective_density_of_valence_states_at_300_K_per_cm3": 2.2e+21, "valence_top_at": "Γ", "distance_to_the_next_valence_band_of_its_spin_eV": 0.01}, "structure": {"cell": {"a": 4.953, "c": 10.457}, "sites": [["Mg", "4c", 0, 0.5, 0], ["Co", "4e", 0, 0, 0.2251], ["F", "8i", 0.2243, 0.2243, 0.0856], ["F", "8i", 0.2275, 0.2275, 0.343]], "relaxed_in": "r²SCAN+U (U = 2.3 eV on Co)", "starting_structure": "a calculated one from the Alexandria database"}, "ground_state": {"method": "r²SCAN+U", "program": "dft", "energy_above_hull_meV_per_atom": 81, "magnetic_order": "antiferromagnetic"}, "notes_on_the_results": {"notes": ["Electrons, whose edge lies at a point near k = (0.23, 0.23, 1): 28.8 mₑ in the ab plane and 670 along c, with a harmonic mean of 42.3. Their density-of-states mass, with all bands and valleys, is 35.6 mₑ. At the edge's own wavevector, the next band of its spin lies 0.71 eV higher. Among the states within 0.1 eV of the edge, that vertical distance falls to about 0.44 eV.", "Holes, whose edge lies at Γ: 17.4 mₑ in the ab plane and 180 along c, with a harmonic mean of 24.9. Their density-of-states mass, with all bands and valleys, is 19.6 mₑ. At the edge's own wavevector, the next band of its spin lies 0.10 eV lower. Among the states within 0.1 eV of the edge, that vertical distance falls to about 0.01 eV.", "The remaining notes are on the crystal's structure and ground state.", "Another structure of this formula, one from Alexandria in space group I4_1md, lies 79 meV per atom below the crystal."], "on_the_method": {"known_error": "We have no test on magnets or on bands as narrow as its electrons' and holes', whose masses depend strongly on the functional and the U, and whose real carriers often hop as small polarons."}}, "run_times": {"this_property": ["r²SCAN+U single point with band energies, 4 runs (12 atoms, 288 k-points, spin-polarised): from 18 s (bands at 79 k-points) to 46 s (bands at 320 k-points) on 16 vCPUs (AMD EPYC), summing to 2.0 min.", "r²SCAN+U single point with band energies (12 atoms, 288 k-points, bands at 1 k-point, spin-polarised): 94 s on 4 vCPUs (Intel Xeon).", "BoltzTraP2, band interpolation and Boltzmann transport (12 atoms, 8 bands, 203 irreducible k-points): 7 s on 4 vCPUs (AMD EPYC).", "Together these used 38 vCPU-minutes."]}}